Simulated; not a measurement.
{"formula": "CuGaI4", "space_group": "I-4", "property": "piezoelectric response", "method": {"name": "r²SCAN+rVV10, from the Berry phases and stresses of strained cells, the Born charges and the vibrations at Γ, at 0 K, with the response to a field in r²SCAN", "program": "dft", "known_error": "In our tests of r²SCAN on three crystals like wurtzite, d₃₃ was 2 to 20% from the measured one, and a soft crystal's coefficients, or those whose electrons' and atoms' parts largely cancel, can be much further off."}, "notes": ["The coefficients are the independent ones of one domain, in Voigt's notation, with x along a and y in the plane of a and b. e is for a held strain, and d for a free crystal. Both change sign in the inverted crystal.", "The values leave out spin–orbit coupling.", "The remaining notes are on the crystal's structure and ground state.", "r²SCAN+rVV10 puts Cu's and Ag's filled d levels too high, so such a compound's gap is typically 1 to 2 eV too narrow, and can close.", "With spin–orbit coupling a gap in r²SCAN+rVV10 is usually too narrow, so it needn't be nearer the real one than the gap without."], "caution": "Some of these results are doubtful; see the notes after them.", "values": {"largest_longitudinal_e_C_per_m2": 0.05, "largest_longitudinal_d_pC_per_N": 2.0, "largest_shear_d_pC_per_N": 7.0, "size_of_hydrostatic_d_pC_per_N": 0.0, "largest_longitudinal_g_mV_m_per_N": 35.9, "largest_thickness_coupling_k2_percent": 0.1, "largest_shear_thickness_coupling_k2_percent": 0.3, "largest_clamped_film_e31f_C_per_m2": 0.07, "largest_harvesting_figure_GPa": 0.08, "e_C_per_m2": {"e14": -0.01, "e15": 0.03, "e31": 0.01, "e36": -0.07}, "d_pC_per_N": {"d14": -0.8, "d15": 2.1, "d31": 0.7, "d36": -6.9}, "elastic_constants_GPa": {"C11": 21.7, "C12": 6.3, "C13": 13.8, "C33": 27.6, "C44": 15.8, "C66": 9.8, "C16": -0.2}}, "structure": {"cell": {"a": 6.07, "c": 11.472}, "sites": [["Cu", "2a", 0, 0, 0], ["Ga", "2c", 0, 0.5, 0.25], ["I", "8g", 0.2439, 0.2492, 0.3772]], "relaxed_in": "r²SCAN+rVV10", "starting_structure": "a measured one from the Crystallography Open Database"}, "ground_state": {"method": "r²SCAN+rVV10", "program": "dft", "energy_above_hull_meV_per_atom": 0, "magnetic_order": "none"}, "notes_on_the_results": {"notes": ["The longitudinal e is largest in size along (x, y, z) = (0.35, 0.74, 0.58), at −0.05 C/m². Of that, +0.21 comes from the electrons with the atoms held, and −0.26 from the atoms' shifts, to which the vibration at 213 cm⁻¹ (69% Ga and 30% I, by kinetic energy) gives −0.14.", "A plate's most nearly longitudinal thickness vibration has a coupling k² of up to 0.1%, with the plate's normal along (x, y, z) = (0.33, 0.81, 0.48). Along it, the static permittivity with the cell held is 6.1, and the stiffness against stretching is 31 GPa. A shear thickness vibration's k² is up to 0.3%, with the normal along (x, y, z) = (−0.22, 0.74, 0.63). Its motion is along (x, y, z) = (0.96, 0.26, 0.05), with an e of 0.05 C/m² in size and a stiffness at zero field of 11.9 GPa. The static permittivity along that normal is 6.2.", "In a film that its substrate holds in the plane, the transverse coefficient e₃₁,f, which is the charge on its faces for a stretch in the plane, is up to 0.07 C/m² in size, with the film's normal along c. With that normal, e₃₁,f is −0.07 C/m² for a stretch along (x, y, z) = (0.64, 0.77, 0.00), against +0.07 for one across that. Of the −0.07, +0.26 comes from the electrons with the atoms held, and −0.33 from the atoms' shifts, to which the vibration at 209 cm⁻¹ (70% Ga and 30% I, by kinetic energy) gives −0.28. The harvesting figure e₃₁,f²/ε is up to 0.08 GPa, with the normal along c, where the film's relative permittivity is 6.9.", "In size, the largest longitudinal d is 2.0 pC/N, along (x, y, z) = (0.39, 0.72, 0.58). The largest voltage coefficient g of a plate with electrodes on its faces, which is d over the free crystal's permittivity, both along its normal, is 35.9 mV m/N, along (x, y, z) = (0.39, 0.73, 0.56). The largest shear coefficient of any cut is 7.0 pC/N in size, with the field along c, and the shear in the plane normal to the field. The crystal isn't polar, so an equal pressure on all sides gives no polarisation.", "No total e here reaches 0.1 C/m², and two programs' values can differ by 0.02 C/m², so e and the figures that follow from it are rough."]}, "run_times": {"this_property": ["r²SCAN+rVV10 finite-difference Γ-point phonons with their ground state (6 atoms, 75 k-points): 32 s on 16 vCPUs (AMD EPYC).", "r²SCAN DFPT permittivity and Born charges with their ground state (6 atoms, 75 k-points, further k-points of its own for the field's response): 23 s on 16 vCPUs (AMD EPYC).", "r²SCAN+rVV10 single point with Berry-phase polarisation, 5 runs (6 atoms, 4×4×4 k-mesh): 12 to 21 s each on 4 vCPUs (AMD EPYC), summing to 87 s.", "Together these used 20 vCPU-minutes."]}}